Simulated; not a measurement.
{"formula": "NpPN", "space_group": "Cmcm", "property": "Mössbauer parameters", "of": {"nucleus": "237Np"}, "method": {"name": "r²SCAN", "program": "dft", "known_error": "In our tests its isomer shifts missed 6 measured ones by 6 mm/s on average, of a range of 92."}, "notes": ["The parameters are for atoms at rest. They are calculated with harder PAW data than usual. Velocities are for the γ ray of 59.54 keV. The coupling is eQVzz, for the ground level's tabulated quadrupole moment Q of +3886 mb (Stone, IAEA, INDC(NDS)-0833, 2021).", "The isomer shift is against NpAl₂, from the density at the nucleus by a straight line that is fitted to the measured shifts of 6 sites. So few sites, of which only one is in a metal, make the known error itself unsure. The one of Np(VI) was missed by 16 mm/s when it was left out of the fit. We haven't compared this nucleus's calculated couplings with measured ones.", "Spin–orbit coupling is left out, which can move the gradients at and beside Np. In our tests it moved some heavy elements' by next to nothing, and Bi's in Bi₂Se₃ by over half.", "The gradients are those of the magnetic state, whose order, uneven filling of the orbitals or slight distortion can give a site a gradient or an asymmetry that the structure's symmetry forbids.", "The remaining notes are on the crystal's structure and ground state.", "A partly filled 5f shell has several states in r²SCAN, and a calculation can end in one that is up to 0.1 eV per atom above the lowest, with another gap and another ranking of the magnetic orders. In our tests, r²SCAN's volumes for metals with moments on uranium, plutonium or americium ran from 6% too small to 15% too large.", "The ground state's moments on neptunium are the spins alone, without the orbital moments that spin–orbit coupling brings. The real moments on neptunium, and their order, may be quite different, and in many such metals they vanish.", "DFT can miss strong correlation in the 5f bands of neptunium, so the real states at the Fermi level may be quite different.", "r²SCAN can give a metal moments that are too large, or that the real one lacks, and can choose the wrong order."], "caution": "The crystal's structure or ground state is in some doubt; see the notes after the results.", "structure": {"cell": {"a": 3.849, "b": 12.879, "c": 3.864}, "sites": [["Np", "4c", 0, 0.1592, 0.25], ["P", "4c", 0, 0.4571, 0.25], ["N", "4c", 0, 0.7472, 0.25]], "relaxed_in": "r²SCAN", "starting_structure": "a calculated one from the Alexandria database"}, "values": {"sites": {"Np": {"isomer_shift_mm_per_s": -9, "quadrupole_coupling_mm_per_s": null}}}, "ground_state": {"method": "r²SCAN", "program": "dft", "energy_above_hull_meV_per_atom": 123, "magnetic_order": "antiferromagnetic"}, "notes_on_the_results": {"notes": ["At Np the calculation gives a quadrupole coupling eQVzz of +37.38 mm/s, from Vzz = +19.1 along b and η = 0.41, with Vzz in 10²¹ V/m².", "No quadrupole coupling is given as a value, since the f shell may be partly filled, and this calculation can't be relied on for which of its orbitals are filled.", "No hyperfine field is given, since at Np it usually comes mostly from the 5f electrons' orbital moment, which needs spin–orbit coupling.", "The remaining notes are on the crystal's structure and ground state.", "Against the structure on which the magnetic orders were first compared, the lowest one's relaxation strains the crystal by up to 2.7% and shifts atoms by up to 0.06 Å."]}, "run_times": {"this_property": ["r²SCAN single point with electric field gradients, 2 runs (12 atoms, spin-polarised, 800 eV cutoff): 1.8 min (480 k-points) and 3.3 min (1,008 k-points) on 16 vCPUs (Intel Xeon)."]}}